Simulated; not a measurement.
{"formula": "ErAgPb", "space_group": "P-62m", "property": "Bader charges", "method": {"name": "r²SCAN, with Bader's analysis of the density", "program": "our DFT code", "known_error": "In our tests on ten compounds of lanthanides with 4f in the core, our DFT code's charge on the lanthanide was 0.03 to 0.08 e higher than VASP's, and no other element's differed by more."}, "notes": ["Sites are numbered by element in the order of the structure's list, and are given only where an element's atoms differ by 0.05 e or more.", "A Bader charge is not an oxidation state: in a salt it's usually smaller, and in an alloy it also counts how the atoms share the space.", "Our own script averages the atoms' charges, and gives any maximum of the density on a bond between two like atoms of a non-metal or metalloid to those atoms.", "Electrons between the atoms, as in an electride, count as an atom's unless the density has a maximum there.", "The values leave out spin–orbit coupling.", "The remaining notes are on the crystal's structure and ground state.", "A real form can lie above another if it is made at high pressure or temperature. DFT can also misrank two forms, as r²SCAN puts rutile above anatase, and hcp Co above bcc.", "Er is calculated as trivalent, with its 4f electrons held in the core, so their moment and levels are left out. Its PAW file is pslibrary's, regenerated with an added f projector that was set by agreement with VASP.", "The ground state's values with spin–orbit coupling are our DFT code's without it, plus the changes that VASP finds in r²SCAN, since our DFT code can't add it with our PAW files that hold 4f electrons in the core."], "caution": "The crystal's structure or ground state is in some doubt; see the notes after the results.", "structure": {"cell": {"a": 7.456, "c": 4.486}, "sites": [["Er", "3f", 0.4267, 0, 0], ["Ag", "3g", 0.7527, 0, 0.5], ["Pb", "1a", 0, 0, 0], ["Pb", "2d", "1/3", "2/3", 0.5]], "relaxed_in": "r²SCAN", "starting_structure": "a calculated one from the Materials Project"}, "values": {"mean_charges_e": {"Er": 1.55, "Ag": -0.45, "Pb": -1.1}, "charges_of_unlike_sites_e": {"Pb1": -0.7, "Pb2": -1.3}, "mean_basin_volumes_Å3": {"Er": 18.3, "Ag": 22.7, "Pb": 31.0}}, "ground_state": {"method": "r²SCAN", "program": "our DFT code", "energy_above_hull_meV_per_atom": 23, "magnetic_order_without_4f_moments": "none"}, "notes_on_the_results": {"notes": ["The remaining notes are on the crystal's structure and ground state.", "The crystal lies 23 meV per atom above another structure of this formula, one built by analogy with a form of HoAgPb, in space group P6_3mc."]}, "run_times": {"this_property": ["Our DFT code, r²SCAN single point with Bader charges (9 atoms, 539 k-points): 40 s on 4 vCPUs (AMD EPYC)."]}}